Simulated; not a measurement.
{"material": "NiB on GaP(110)", "family": "metallic compounds on III–V and II–VI semiconductors", "design": {"semiconductor": "GaP", "face": "(110)", "contact": "NiB"}, "name": "NiB on GaP(110)", "semiconductor": "GaP", "semiconductor_face": "(110)", "contact": "NiB", "contact_structure": "relaxed from COD 9008947", "contact_space_group": "Cmcm", "spin": "none, so any magnetic order is left out", "terminating_element": null, "segregated_element": null, "method": "Periodic cells of alternating semiconductor and contact, each with two interfaces and its own orientation of the contact, which takes the strain. The learned potential PET-MAD chose each cell's endings and arrangement. Our DFT code then relaxed all but the semiconductor's middle in r²SCAN (PAW, 480 eV). A barrier joins r²SCAN's Fermi level to the bulk's HSE06 band edges through the electrostatic potential in that middle, with spin–orbit coupling in the valence edge. It and the interface energy are means of the cell's two interfaces. The interface energy is against the bulk semiconductor and the strained contact, whose strain energy is the learned potential's, at the chemical potentials given, which are in the middle of any range that is left free, and against the pure element for any added atoms. That with no reservoir has each cell at the potentials that favour it least, of those that the two crystals allow. A relaxation has settled once its forces are under 0.12 eV/Å and the next step promises under 0.03 eV, or once they are under 0.35 eV/Å and two steps have gained under 0.03 eV.", "check_against_measurements": {"summary": "This method failed its comparison with measurements on such contacts. Against 47 published barriers of cleanly laid contacts on III–V crystals, nearly all pure metals and two on an antimony-covered face, it was 0.30 eV off (root mean square), and 0.19 eV too low on average. The difference between two contacts on one crystal was 0.22 eV off, which is worse than the 0.17 eV of predicting none, though the difference between two semiconductors under one metal did beat that. These compounds, the ordered alloys and interface energies are unchecked. So these values are this method's, and aren't known to be a real contact's.", "properties": {}}, "notes": ["every interface is clean and at 0 K; the search lets the outer 3 to 4 Å of each crystal mix, which for a reactive metal can take up most or all of the contact, as that may be only 11 Å thick", "the search is short and can miss the lowest arrangement, and the barriers have no image lowering or band bending", "the k-mesh is shifted to leave out the zone's centre, so states at a band's very edge aren't sampled; a negative barrier means that the Fermi level lies in the band, and its size is rough", "VASP supplied the band edges' small steps from the k-mesh to the true extrema, and the spin–orbit shift"], "caution": "Some of these results are doubtful; see the notes after them.", "electron_barrier_eV": 1.27, "hole_barrier_eV": 0.97, "hse06_band_gap_eV": 2.23, "interface_energy_J_per_m2": 1.09, "interface_energy_with_no_reservoir_J_per_m2": 1.58, "values_are": "means over the cells", "cells_without_a_result": 0, "barrier_standard_error_eV": 0.07, "barrier_standard_error_is": "from the 0.14 eV by which such a contact's cells usually scatter", "chemical_potentials_against_the_elements_eV": {"Ga": -0.53, "P": -0.53, "Ni": -0.25, "B": -0.25}, "cells": [{"contact_face": "(010)", "contact_strains_percent": [3.0, -1.8], "area_angstrom2": 105.0, "formula": "B72Ga75Ni98P77", "electron_barrier_eV": 1.36, "hole_barrier_eV": 0.87, "interface_energy_J_per_m2": 1.14, "rough_electron_barriers_at_the_semiconductors_upper_and_lower_faces_from_the_field_in_its_middle_eV": [1.41, 1.31], "k_mesh": [4, 2, 1], "largest_force_eV_per_angstrom": 0.084, "relaxation_settled": true, "thickest_mixed_layer_angstrom": 1.0, "contact_atoms": 170, "contact_atoms_over_3.6_angstrom_from_the_semiconductors": 106, "structure_from_the_learned_potential": {"lattice_angstrom": [[-7.707, 5.45, 0.0], [-3.854, -10.9, 0.0], [-1.157, 5.993, 42.056]], "species": ["B", "B", "B", "B", "B", "B", "B", "B", "B", "B", "B", "B", "B", "B", "B", "B", "B", "B", "B", "B", "B", "B", "B", "B", "Ni", "Ni", "Ni", "Ni", "Ni", "Ni", "Ni", "Ni", "Ni", "Ni", "Ni", "Ni", "Ni", "Ni", "Ni", "Ni", "Ni", "Ni", "Ni", "Ni", "Ni", "Ni", "Ni", "Ni", "P", "P", "P", "P", "Ga", "P", "Ga", "P", "Ga", "Ni", "Ga", "Ga", "P", "Ga", "Ga", "Ga", "Ga", "Ga", "P", "P", "P", "P", "P", "P", "P", "P", "Ga", "Ga", "P", "Ga", "Ga", "Ga", "Ga", "Ga", "Ga", "Ga", "Ga", "P", "P", "P", "P", "P", "Ga", "P", "Ga", "P", "Ga", "P", "Ga", "P", "Ga", "P", "Ga", "P", "Ga", "P", "Ga", "P", "Ga", "P", "Ga", "P", "Ga", "P", "Ga", "P", "Ga", "P", "Ga", "P", "Ga", "P", "Ga", "P", "Ga", "P", "Ga", "P", "Ga", "P", "Ga", "P", "Ga", "P", "Ga", "P", "Ga", "P", "Ga", "P", "Ga", "P", "Ga", "P", "Ga", "P", "Ga", "P", "Ga", "P", "Ga", "P", "Ga", "P", "Ga", "P", "Ga", "P", "Ga", "P", "Ga", "P", "P", "P", "P", "P", "P", "Ga", "Ga", "Ga", "Ga", "Ga", "Ga", "Ga", "Ga", "Ga", "P", "P", "Ga", "P", "P", "P", "P", "P", "P", "Ga", "Ga", "Ga", "P", "Ga", "Ga", "P", "Ni", "Ga", "Ga", "Ga", "Ga", "P", "Ga", "P", "P", "P", "P", "P", "Ni", "Ni", "Ni", "Ni", "Ni", "Ni", "Ni", "Ni", "Ni", "Ni", "Ni", "Ni", "Ni", "Ni", "Ni", "Ni", "Ni", "Ni", "Ni", "Ni", "Ni", "Ni", "Ni", "Ni", "B", "B", "B", "B", "B", "B", "B", "B", "B", "B", "B", "B", "B", "B", "B", "B", "B", "B", "B", "B", "B", "B", "B", "B", "Ni", "Ni", "Ni", "Ni", "Ni", "Ni", "Ni", "Ni", "Ni", "Ni", "Ni", "Ni", "Ni", "Ni", "Ni", "Ni", "Ni", "Ni", "Ni", "Ni", "Ni", "Ni", "Ni", "Ni", "B", "B", "B", "B", "B", "B", "B", "B", "B", "B", "B", "B", "B", "B", "B", "B", "B", "B", "B", "B", "B", "B", "B", "B", "Ni", "Ni", "Ni", "Ni", "Ni", "Ni", "Ni", "Ni", "Ni", "Ni", "Ni", "Ni", "Ni", "Ni", "Ni", "Ni", "Ni", "Ni", "Ni", "Ni", "Ni", "Ni", "Ni", "Ni"], "cartesian_positions_angstrom": [[-7.073, 0.53, -17.922], [-3.201, -6.678, -17.916], [-5.108, -3.025, -17.898], [-4.15, -9.428, -17.899], [-8.961, -4.878, -17.894], [-3.178, 2.4, -17.885], [-1.263, -1.261, -17.886], [-2.246, -3.993, -17.888], [-6.081, 3.283, -17.89], [-4.146, -0.338, -17.88], [-8.002, -2.146, -17.884], [-6.107, -5.8, -17.854], [-9.444, -1.689, -16.918], [-4.658, 2.838, -16.911], [-7.515, 3.716, -16.919], [-10.413, -4.416, -16.905], [-5.591, 0.103, -16.901], [-4.672, -6.215, -16.891], [-2.688, -0.778, -16.888], [-5.577, -8.98, -16.891], [-3.677, -3.52, -16.884], [-6.564, -2.584, -16.885], [-8.532, 0.994, -16.876], [-7.508, -5.332, -16.835], [-6.642, 1.841, -16.471], [-5.564, -4.35, -16.423], [-3.699, -7.994, -16.41], [-0.671, 0.058, -16.399], [-8.498, -3.538, -16.396], [-2.725, -5.374, -16.383], [-3.602, 1.05, -16.373], [-1.817, -2.629, -16.356], [-9.424, -6.194, -16.35], [-4.627, -1.685, -16.337], [-7.506, -0.769, -16.343], [-6.663, -7.196, -16.293], [-4.946, 2.711, -14.925], [-7.522, 3.485, -14.878], [-9.398, -1.758, -14.879], [-4.884, -6.119, -14.853], [-5.502, 0.247, -14.841], [-2.55, -0.653, -14.836], [-5.411, -9.109, -14.84], [-10.454, -4.265, -14.827], [-6.629, -2.667, -14.811], [-3.673, -3.634, -14.777], [-7.284, -5.144, -14.764], [-8.638, 1.046, -14.749], [-3.769, -7.85, -14.157], [-3.549, 1.254, -14.046], [-1.877, -2.583, -13.915], [-8.583, -3.533, -13.798], [-9.27, -6.125, -13.797], [-6.661, 1.786, -13.742], [-4.553, -1.578, -13.742], [-5.514, -4.262, -13.654], [-7.47, -0.725, -13.647], [-6.816, -7.476, -13.566], [-0.5, -0.084, -13.553], [-2.821, -5.515, -13.495], [-8.033, -6.804, -11.815], [-5.525, -7.958, -11.719], [-6.099, 2.722, -11.553], [-9.326, -2.742, -11.505], [-1.959, -2.538, -11.473], [-5.735, -3.05, -11.429], [-3.482, -6.724, -11.477], [-4.005, -1.498, -11.441], [-7.844, 4.326, -11.422], [-7.451, -1.408, -11.402], [-1.951, 1.5, -9.777], [-1.861, -4.068, -9.661], [-9.576, -4.107, -9.619], [-5.831, 1.426, -9.616], [-7.762, -5.592, -9.714], [-3.901, 0.101, -9.696], [-5.778, -4.325, -9.532], [-7.66, 0.003, -9.553], [-0.031, 0.152, -9.526], [-3.725, -5.482, -9.523], [-5.767, -2.757, -7.721], [-5.793, -8.162, -7.742], [-1.915, -2.686, -7.731], [-9.584, -2.75, -7.677], [-5.81, 2.758, -7.674], [-3.857, -1.335, -7.776], [-7.726, -6.838, -7.717], [-7.722, 4.149, -7.677], [-7.683, -1.382, -7.671], [-3.813, -6.865, -7.654], [-3.859, -0.011, -5.797], [-5.764, -4.092, -5.779], [-7.694, -5.454, -5.786], [-5.786, 1.361, -5.78], [-0.006, 0.023, -5.746], [-1.926, -4.07, -5.806], [-3.837, -5.45, -5.765], [-5.792, -9.531, -5.807], [-7.708, 0.008, -5.764], [-9.62, -4.104, -5.763], [-5.781, -8.175, -3.854], [-3.854, -1.362, -3.854], [-5.781, -2.725, -3.854], [-7.708, -6.812, -3.854], [-9.634, -2.725, -3.854], [-7.708, 4.088, -3.854], [-1.927, -2.725, -3.854], [-3.854, -6.812, -3.854], [-5.781, 2.725, -3.854], [-7.708, -1.362, -3.854], [-3.854, -5.45, -1.927], [-5.781, -9.538, -1.927], [-3.854, 0.0, -1.927], [-5.781, -4.088, -1.927], [-7.708, 0.0, -1.927], [-9.634, -4.088, -1.927], [-3.854, -10.9, -1.927], [-1.927, -4.088, -1.927], [-7.708, -5.45, -1.927], [-5.781, 1.362, -1.927], [-1.927, -2.725, 0.0], [-3.854, -6.812, 0.0], [-5.781, -8.175, 0.0], [-3.854, -1.362, 0.0], [-5.781, 2.725, 0.0], [-7.708, -1.362, 0.0], [-9.634, -2.725, 0.0], [-7.708, 4.088, 0.0], [-5.781, -2.725, 0.0], [-7.708, -6.812, 0.0], [-3.854, -10.9, 1.927], [-1.927, -4.088, 1.927], [-3.854, -5.45, 1.927], [-5.781, -9.538, 1.927], [-7.708, -5.45, 1.927], [-5.781, 1.362, 1.927], [-7.708, 0.0, 1.927], [-9.634, -4.088, 1.927], [-3.854, 0.0, 1.927], [-5.781, -4.088, 1.927], [-9.634, -2.725, 3.854], [-7.708, 4.088, 3.854], [-1.927, -2.725, 3.854], [-3.854, -6.812, 3.854], [-5.781, -2.725, 3.854], [-7.708, -6.812, 3.854], [-5.781, 2.725, 3.854], [-7.708, -1.362, 3.854], [-5.781, -8.175, 3.854], [-3.854, -1.362, 3.854], [-7.717, 0.013, 5.761], [-9.642, -4.096, 5.772], [-3.852, -10.905, 5.77], [-1.934, -4.086, 5.78], [-3.843, -0.018, 5.806], [-5.795, -4.072, 5.802], [-7.711, -5.46, 5.789], [-5.771, 1.34, 5.764], [-3.869, -5.43, 5.751], [-5.779, -9.537, 5.804], [-7.68, 4.047, 7.668], [-7.756, -1.36, 7.668], [-3.875, -6.764, 7.675], [-7.723, -6.834, 7.723], [-3.829, -1.395, 7.754], [-9.671, -2.7, 7.667], [-1.901, -2.731, 7.71], [-5.82, -2.683, 7.729], [-5.771, -8.172, 7.741], [-5.765, 2.656, 7.711], [-3.89, -5.286, 9.51], [-7.661, 5.416, 9.56], [-7.77, -5.41, 9.611], [-7.817, -0.075, 9.623], [-5.78, 1.117, 9.543], [-9.692, -4.058, 9.594], [-3.758, -0.081, 9.723], [-5.87, -4.017, 9.676], [-1.915, -4.022, 9.684], [-1.862, 1.341, 9.682], [-7.766, -6.955, 11.398], [-7.389, 4.013, 11.412], [-3.934, -6.528, 11.415], [-5.652, 2.424, 11.406], [-5.712, -7.984, 11.451], [-9.887, -2.656, 11.454], [-7.973, -1.362, 11.581], [-1.627, -2.699, 11.652], [-6.202, -3.001, 11.829], [-3.351, -1.105, 11.874], [-4.305, -2.537, 13.202], [-4.198, -5.128, 13.39], [-7.258, 4.788, 13.618], [-2.336, 0.134, 13.662], [-9.014, -0.647, 13.693], [-5.252, 1.407, 13.652], [-8.234, -6.902, 13.712], [-7.215, -4.476, 13.784], [-10.087, -3.306, 13.788], [-5.459, -8.055, 13.879], [-8.371, 1.947, 13.886], [-6.094, -1.689, 14.163], [-6.961, 0.324, 14.757], [-4.235, -9.664, 14.768], [-9.216, -5.054, 14.783], [-2.51, -4.27, 14.801], [-3.465, -7.104, 14.811], [-3.456, 2.011, 14.81], [-6.11, -6.147, 14.816], [-4.419, -0.46, 14.822], [-6.412, 2.876, 14.832], [-8.078, -2.654, 14.844], [-1.45, -1.722, 14.892], [-5.443, -3.648, 14.954], [-9.113, -0.707, 16.318], [-3.479, -2.492, 16.334], [-2.386, 0.194, 16.325], [-8.247, -7.013, 16.344], [-7.235, 4.78, 16.342], [-5.376, -8.006, 16.349], [-8.244, 1.951, 16.366], [-6.264, -1.606, 16.399], [-10.107, -3.38, 16.4], [-7.264, -4.423, 16.413], [-4.285, -5.267, 16.408], [-5.291, 1.21, 16.434], [-2.434, -4.332, 16.846], [-4.343, -0.656, 16.864], [-3.374, -7.051, 16.878], [-9.185, -5.235, 16.881], [-7.219, 0.214, 16.878], [-4.349, -9.78, 16.87], [-1.483, -1.628, 16.873], [-6.266, -6.172, 16.886], [-3.394, 2.033, 16.883], [-6.298, 2.966, 16.891], [-8.188, -2.526, 16.9], [-5.324, -3.463, 16.939], [-7.74, 3.388, 17.857], [-2.92, -1.158, 17.86], [-9.632, -2.041, 17.883], [-4.828, -6.622, 17.878], [-8.693, 0.639, 17.876], [-10.621, -4.777, 17.876], [-1.946, 1.553, 17.872], [-3.854, -3.871, 17.887], [-5.783, -0.214, 17.888], [-6.766, -2.998, 17.903], [-4.824, 2.527, 17.899], [-7.737, -5.726, 17.905], [-3.876, -8.419, 18.44], [-8.685, -3.886, 18.465], [-5.796, -4.817, 18.47], [-0.986, -0.252, 18.436], [-9.657, -6.588, 18.459], [-6.755, -7.519, 18.453], [-1.952, -2.98, 18.436], [-6.776, 1.584, 18.452], [-3.852, 0.669, 18.45], [-2.876, -5.694, 18.454], [-7.711, -1.153, 18.455], [-4.829, -2.049, 18.457], [-9.642, -2.061, 19.967], [-6.755, -2.976, 19.976], [-3.865, -3.881, 19.966], [-10.62, -4.784, 19.962], [-7.724, -5.705, 19.976], [-4.824, -6.615, 19.968], [-7.733, 3.385, 19.958], [-4.835, 2.487, 19.968], [-5.794, -9.336, 19.959], [-8.682, 0.66, 19.963], [-5.795, -0.236, 19.966], [-2.907, -1.159, 19.954], [-3.867, -8.423, 20.527], [-8.683, -3.88, 20.539], [-5.792, -4.798, 20.539], [-0.983, -0.254, 20.519], [-9.653, -6.601, 20.534], [-6.761, -7.518, 20.535], [-1.945, -2.975, 20.525], [-6.764, 1.573, 20.532], [-3.87, 0.664, 20.525], [-2.898, -5.698, 20.532], [-7.718, -1.153, 20.536], [-4.835, -2.063, 20.529], [-10.128, -3.427, 21.515], [-7.237, -4.339, 21.522], [-4.343, -5.248, 21.515], [-7.245, 4.746, 21.507], [-8.206, -7.06, 21.524], [-5.316, -7.976, 21.514], [-8.206, 2.023, 21.518], [-5.316, 1.121, 21.514], [-2.426, 0.202, 21.503], [-9.163, -0.699, 21.522], [-6.276, -1.606, 21.52], [-3.388, -2.516, 21.511], [-4.349, -9.792, 22.07], [-9.162, -5.247, 22.084], [-6.273, -6.158, 22.086], [-1.461, -1.615, 22.075], [-6.278, 2.938, 22.081], [-3.391, 2.019, 22.078], [-2.415, -4.333, 22.083], [-7.239, 0.211, 22.09], [-4.352, -0.698, 22.073], [-3.379, -7.068, 22.081], [-8.193, -2.513, 22.088], [-5.312, -3.429, 22.082], [-10.109, -3.44, 23.591], [-7.235, -4.339, 23.598], [-4.324, -5.254, 23.583], [-7.243, 4.746, 23.59], [-8.202, -7.061, 23.605], [-5.347, -7.99, 23.586], [-8.21, 2.024, 23.601], [-5.311, 1.124, 23.586], [-2.419, 0.201, 23.582], [-9.156, -0.692, 23.605], [-6.287, -1.603, 23.608], [-3.394, -2.516, 23.588]]}, "structure_relaxed_in_r2scan": {"lattice_angstrom": [[-7.707, 5.45, 0.0], [-3.854, -10.9, 0.0], [-1.161, 5.99, 42.11]], "species": ["B", "B", "B", "B", "B", "B", "B", "B", "B", "B", "B", "B", "B", "B", "B", "B", "B", "B", "B", "B", "B", "B", "B", "B", "Ni", "Ni", "Ni", "Ni", "Ni", "Ni", "Ni", "Ni", "Ni", "Ni", "Ni", "Ni", "Ni", "Ni", "Ni", "Ni", "Ni", "Ni", "Ni", "Ni", "Ni", "Ni", "Ni", "Ni", "P", "P", "P", "P", "Ga", "P", "Ga", "P", "Ga", "Ni", "Ga", "Ga", "P", "Ga", "Ga", "Ga", "Ga", "Ga", "P", "P", "P", "P", "P", "P", "P", "P", "Ga", "Ga", "P", "Ga", "Ga", "Ga", "Ga", "Ga", "Ga", "Ga", "Ga", "P", "P", "P", "P", "P", "Ga", "P", "Ga", "P", "Ga", "P", "Ga", "P", "Ga", "P", "Ga", "P", "Ga", "P", "Ga", "P", "Ga", "P", "Ga", "P", "Ga", "P", "Ga", "P", "Ga", "P", "Ga", "P", "Ga", "P", "Ga", "P", "Ga", "P", "Ga", "P", "Ga", "P", "Ga", "P", "Ga", "P", "Ga", "P", "Ga", "P", "Ga", "P", "Ga", "P", "Ga", "P", "Ga", "P", "Ga", "P", "Ga", "P", "Ga", "P", "Ga", "P", "Ga", "P", "Ga", "P", "Ga", "P", "Ga", "P", "P", "P", "P", "P", "P", "Ga", "Ga", "Ga", "Ga", "Ga", "Ga", "Ga", "Ga", "Ga", "P", "P", "Ga", "P", "P", "P", "P", "P", "P", "Ga", "Ga", "Ga", "P", "Ga", "Ga", "P", "Ni", "Ga", "Ga", "Ga", "Ga", "P", "Ga", "P", "P", "P", "P", "P", "Ni", "Ni", "Ni", "Ni", "Ni", "Ni", "Ni", "Ni", "Ni", "Ni", "Ni", "Ni", "Ni", "Ni", "Ni", "Ni", "Ni", "Ni", "Ni", "Ni", "Ni", "Ni", "Ni", "Ni", "B", "B", "B", "B", "B", "B", "B", "B", "B", "B", "B", "B", "B", "B", "B", "B", "B", "B", "B", "B", "B", "B", "B", "B", "Ni", "Ni", "Ni", "Ni", "Ni", "Ni", "Ni", "Ni", "Ni", "Ni", "Ni", "Ni", "Ni", "Ni", "Ni", "Ni", "Ni", "Ni", "Ni", "Ni", "Ni", "Ni", "Ni", "Ni", "B", "B", "B", "B", "B", "B", "B", "B", "B", "B", "B", "B", "B", "B", "B", "B", "B", "B", "B", "B", "B", "B", "B", "B", "Ni", "Ni", "Ni", "Ni", "Ni", "Ni", "Ni", "Ni", "Ni", "Ni", "Ni", "Ni", "Ni", "Ni", "Ni", "Ni", "Ni", "Ni", "Ni", "Ni", "Ni", "Ni", "Ni", "Ni"], "cartesian_positions_angstrom": [[-7.067, 0.539, -17.951], [-3.201, -6.666, -17.936], [-5.106, -3.016, -17.92], [-4.149, -9.42, -17.917], [-8.96, -4.873, -17.907], [-3.18, 2.411, -17.894], [-1.255, -1.254, -17.904], [-2.242, -3.979, -17.909], [-6.082, 3.29, -17.902], [-4.138, -0.33, -17.902], [-8.001, -2.134, -17.904], [-6.11, -5.797, -17.866], [-9.435, -1.668, -16.944], [-4.665, 2.832, -16.921], [-7.515, 3.722, -16.913], [-10.411, -4.414, -16.922], [-5.587, 0.113, -16.925], [-4.675, -6.201, -16.902], [-2.681, -0.775, -16.91], [-5.577, -8.965, -16.899], [-3.679, -3.512, -16.904], [-6.56, -2.569, -16.903], [-8.528, 1.008, -16.902], [-7.507, -5.315, -16.852], [-6.637, 1.85, -16.495], [-5.572, -4.349, -16.453], [-3.696, -7.985, -16.431], [-0.676, 0.07, -16.413], [-8.5, -3.518, -16.422], [-2.729, -5.366, -16.4], [-3.581, 1.039, -16.378], [-1.81, -2.613, -16.38], [-9.431, -6.2, -16.372], [-4.625, -1.67, -16.372], [-7.504, -0.759, -16.385], [-6.68, -7.174, -16.28], [-4.964, 2.688, -14.941], [-7.521, 3.49, -14.873], [-9.377, -1.742, -14.906], [-4.871, -6.056, -14.857], [-5.513, 0.262, -14.871], [-2.5, -0.656, -14.838], [-5.389, -9.131, -14.838], [-10.451, -4.261, -14.85], [-6.632, -2.651, -14.829], [-3.704, -3.625, -14.807], [-7.264, -5.1, -14.774], [-8.606, 1.052, -14.789], [-3.761, -7.824, -14.217], [-3.54, 1.228, -14.089], [-1.899, -2.617, -13.907], [-8.594, -3.518, -13.811], [-9.234, -6.125, -13.844], [-6.684, 1.765, -13.72], [-4.533, -1.554, -13.764], [-5.512, -4.187, -13.617], [-7.464, -0.715, -13.634], [-6.864, -7.519, -13.609], [-0.459, -0.084, -13.532], [-2.793, -5.492, -13.54], [-8.044, -6.807, -11.817], [-5.572, -7.957, -11.736], [-6.089, 2.695, -11.55], [-9.345, -2.746, -11.525], [-1.966, -2.559, -11.488], [-5.748, -3.05, -11.401], [-3.508, -6.705, -11.54], [-4.014, -1.501, -11.452], [-7.844, 4.308, -11.417], [-7.47, -1.417, -11.392], [-1.965, 1.511, -9.77], [-1.878, -4.077, -9.664], [-9.582, -4.099, -9.623], [-5.838, 1.413, -9.603], [-7.768, -5.597, -9.72], [-3.903, 0.091, -9.709], [-5.782, -4.331, -9.513], [-7.675, -0.004, -9.556], [-0.038, 0.16, -9.538], [-3.74, -5.502, -9.541], [-5.766, -2.757, -7.718], [-5.8, -8.16, -7.734], [-1.921, -2.69, -7.739], [-9.589, -2.751, -7.683], [-5.813, 2.757, -7.675], [-3.859, -1.332, -7.776], [-7.734, -6.832, -7.709], [-7.725, 4.148, -7.685], [-7.687, -1.382, -7.664], [-3.818, -6.866, -7.656], [-3.862, -0.011, -5.801], [-5.766, -4.092, -5.774], [-7.699, -5.452, -5.786], [-5.791, 1.362, -5.777], [-0.011, 0.018, -5.753], [-1.926, -4.07, -5.804], [-3.839, -5.452, -5.77], [-5.795, -9.532, -5.8], [-7.71, 0.005, -5.765], [-9.625, -4.103, -5.764], [-5.781, -8.175, -3.854], [-3.854, -1.362, -3.854], [-5.781, -2.725, -3.854], [-7.708, -6.812, -3.854], [-9.634, -2.725, -3.854], [-7.708, 4.088, -3.854], [-1.927, -2.725, -3.854], [-3.854, -6.812, -3.854], [-5.781, 2.725, -3.854], [-7.708, -1.362, -3.854], [-3.854, -5.45, -1.927], [-5.781, -9.538, -1.927], [-3.854, 0.0, -1.927], [-5.781, -4.088, -1.927], [-7.708, 0.0, -1.927], [-9.634, -4.088, -1.927], [-3.854, -10.9, -1.927], [-1.927, -4.088, -1.927], [-7.708, -5.45, -1.927], [-5.781, 1.362, -1.927], [-1.927, -2.725, 0.0], [-3.854, -6.812, 0.0], [-5.781, -8.175, 0.0], [-3.854, -1.362, 0.0], [-5.781, 2.725, 0.0], [-7.708, -1.362, 0.0], [-9.634, -2.725, 0.0], [-7.708, 4.088, 0.0], [-5.781, -2.725, 0.0], [-7.708, -6.812, 0.0], [-3.854, -10.9, 1.927], [-1.927, -4.088, 1.927], [-3.854, -5.45, 1.927], [-5.781, -9.538, 1.927], [-7.708, -5.45, 1.927], [-5.781, 1.362, 1.927], [-7.708, 0.0, 1.927], [-9.634, -4.088, 1.927], [-3.854, 0.0, 1.927], [-5.781, -4.088, 1.927], [-9.634, -2.725, 3.854], [-7.708, 4.088, 3.854], [-1.927, -2.725, 3.854], [-3.854, -6.812, 3.854], [-5.781, -2.725, 3.854], [-7.708, -6.812, 3.854], [-5.781, 2.725, 3.854], [-7.708, -1.362, 3.854], [-5.781, -8.175, 3.854], [-3.854, -1.362, 3.854], [-7.707, 0.014, 5.758], [-9.639, -4.092, 5.767], [-3.847, -10.902, 5.766], [-1.926, -4.09, 5.769], [-3.836, -0.014, 5.804], [-5.79, -4.075, 5.796], [-7.708, -5.459, 5.79], [-5.765, 1.344, 5.759], [-3.865, -5.433, 5.755], [-5.772, -9.532, 5.801], [-7.668, 4.052, 7.656], [-7.739, -1.361, 7.655], [-3.865, -6.758, 7.684], [-7.716, -6.83, 7.722], [-3.818, -1.394, 7.738], [-9.658, -2.691, 7.657], [-1.887, -2.728, 7.689], [-5.806, -2.684, 7.719], [-5.765, -8.169, 7.747], [-5.756, 2.656, 7.708], [-3.87, -5.273, 9.524], [-7.647, 5.441, 9.534], [-7.753, -5.42, 9.622], [-7.795, -0.088, 9.618], [-5.764, 1.108, 9.524], [-9.668, -4.05, 9.568], [-3.744, -0.107, 9.727], [-5.858, -4.01, 9.67], [-1.876, -4.023, 9.652], [-1.861, 1.342, 9.681], [-7.749, -6.95, 11.412], [-7.325, 4.075, 11.387], [-3.927, -6.528, 11.425], [-5.637, 2.432, 11.37], [-5.705, -7.996, 11.462], [-9.88, -2.682, 11.452], [-7.984, -1.347, 11.596], [-1.524, -2.672, 11.577], [-6.25, -3.04, 11.842], [-3.327, -1.178, 11.843], [-4.36, -2.507, 13.225], [-4.158, -5.121, 13.384], [-7.218, 4.808, 13.619], [-2.369, 0.074, 13.672], [-9.014, -0.633, 13.72], [-5.272, 1.46, 13.61], [-8.224, -6.918, 13.743], [-7.191, -4.482, 13.748], [-10.124, -3.348, 13.772], [-5.505, -8.088, 13.877], [-8.447, 1.938, 13.812], [-6.152, -1.678, 14.19], [-6.977, 0.357, 14.755], [-4.272, -9.675, 14.794], [-9.154, -5.03, 14.803], [-2.513, -4.278, 14.844], [-3.466, -7.123, 14.807], [-3.476, 1.958, 14.823], [-6.077, -6.124, 14.81], [-4.474, -0.432, 14.838], [-6.46, 2.853, 14.83], [-8.102, -2.676, 14.846], [-1.368, -1.707, 14.902], [-5.441, -3.66, 14.95], [-9.126, -0.713, 16.338], [-3.47, -2.478, 16.332], [-2.4, 0.189, 16.343], [-8.244, -7.024, 16.363], [-7.218, 4.793, 16.368], [-5.381, -8.0, 16.358], [-8.256, 1.967, 16.399], [-6.288, -1.599, 16.395], [-10.115, -3.396, 16.414], [-7.247, -4.418, 16.438], [-4.289, -5.268, 16.43], [-5.308, 1.216, 16.451], [-2.441, -4.335, 16.872], [-4.352, -0.654, 16.862], [-3.382, -7.062, 16.871], [-9.178, -5.233, 16.89], [-7.224, 0.227, 16.881], [-4.352, -9.78, 16.882], [-1.475, -1.617, 16.883], [-6.257, -6.17, 16.892], [-3.403, 2.03, 16.896], [-6.306, 2.969, 16.886], [-8.198, -2.532, 16.901], [-5.324, -3.462, 16.936], [-7.74, 3.397, 17.864], [-2.924, -1.16, 17.86], [-9.636, -2.042, 17.886], [-4.83, -6.632, 17.885], [-8.694, 0.636, 17.887], [-10.62, -4.779, 17.892], [-1.95, 1.56, 17.882], [-3.859, -3.861, 17.888], [-5.793, -0.215, 17.89], [-6.764, -2.988, 17.904], [-4.832, 2.532, 17.911], [-7.733, -5.73, 17.912], [-3.867, -8.419, 18.471], [-8.684, -3.882, 18.489], [-5.792, -4.814, 18.494], [-0.995, -0.247, 18.459], [-9.662, -6.591, 18.486], [-6.755, -7.517, 18.483], [-1.951, -2.977, 18.462], [-6.767, 1.589, 18.483], [-3.861, 0.666, 18.472], [-2.903, -5.699, 18.477], [-7.71, -1.153, 18.478], [-4.834, -2.047, 18.467], [-9.643, -2.055, 19.975], [-6.758, -2.971, 19.981], [-3.865, -3.874, 19.975], [-10.62, -4.784, 19.976], [-7.723, -5.702, 19.981], [-4.826, -6.615, 19.978], [-7.739, 3.388, 19.966], [-4.838, 2.489, 19.98], [-5.793, -9.331, 19.973], [-8.685, 0.662, 19.969], [-5.795, -0.239, 19.972], [-2.912, -1.161, 19.959], [-3.866, -8.418, 20.551], [-8.682, -3.875, 20.56], [-5.792, -4.789, 20.559], [-0.986, -0.255, 20.541], [-9.653, -6.599, 20.558], [-6.762, -7.514, 20.56], [-1.945, -2.972, 20.55], [-6.767, 1.57, 20.556], [-3.873, 0.663, 20.547], [-2.899, -5.694, 20.556], [-7.722, -1.147, 20.563], [-4.837, -2.059, 20.551], [-10.123, -3.424, 21.532], [-7.238, -4.331, 21.539], [-4.345, -5.244, 21.531], [-7.246, 4.746, 21.525], [-8.206, -7.056, 21.543], [-5.32, -7.97, 21.534], [-8.208, 2.024, 21.539], [-5.318, 1.12, 21.533], [-2.432, 0.203, 21.517], [-9.165, -0.694, 21.547], [-6.281, -1.603, 21.54], [-3.39, -2.513, 21.532], [-4.354, -9.789, 22.093], [-9.158, -5.241, 22.117], [-6.272, -6.15, 22.119], [-1.467, -1.612, 22.107], [-6.284, 2.939, 22.112], [-3.399, 2.024, 22.108], [-2.423, -4.329, 22.12], [-7.242, 0.21, 22.128], [-4.361, -0.697, 22.111], [-3.382, -7.062, 22.111], [-8.201, -2.508, 22.129], [-5.314, -3.423, 22.111], [-10.128, -3.435, 23.603], [-7.233, -4.329, 23.618], [-4.338, -5.254, 23.606], [-7.248, 4.749, 23.601], [-8.198, -7.057, 23.62], [-5.336, -7.978, 23.599], [-8.204, 2.03, 23.621], [-5.318, 1.128, 23.61], [-2.424, 0.212, 23.59], [-9.166, -0.691, 23.633], [-6.286, -1.602, 23.634], [-3.395, -2.51, 23.614]]}}, {"contact_face": "(001)", "contact_strains_percent": [1.5, -2.9], "area_angstrom2": 84.0, "formula": "B67Ga52Ni74P53", "electron_barrier_eV": 1.26, "hole_barrier_eV": 0.97, "interface_energy_J_per_m2": 1.32, "k_mesh": [4, 4, 1], "largest_force_eV_per_angstrom": 0.07, "relaxation_settled": true, "thickest_mixed_layer_angstrom": 0.8, "contact_atoms": 141, "contact_atoms_over_3.6_angstrom_from_the_semiconductors": 88, "structure_from_the_learned_potential": {"lattice_angstrom": [[7.707, 0.0, 0.0], [0.0, 10.9, 0.0], [-0.501, -0.362, 38.798]], "species": ["B", "Ni", "B", "B", "Ni", "B", "Ni", "Ni", "B", "Ni", "Ni", "Ni", "Ni", "B", "B", "B", "Ni", "Ni", "Ni", "Ni", "Ni", "Ni", "Ni", "Ni", "B", "B", "B", "B", "B", "B", "B", "B", "Ni", "Ni", "Ni", "Ni", "Ni", "Ni", "Ni", "Ni", "B", "B", "B", "B", "B", "B", "Ga", "Ni", "P", "Ni", "Ga", "Ga", "P", "Ga", "P", "P", "P", "P", "P", "Ga", "Ga", "P", "Ga", "Ga", "Ga", "Ga", "Ga", "Ga", "P", "P", "P", "P", "Ga", "P", "Ga", "P", "Ga", "P", "Ga", "P", "Ga", "P", "Ga", "P", "Ga", "P", "Ga", "P", "Ga", "P", "Ga", "P", "Ga", "P", "Ga", "P", "Ga", "P", "Ga", "P", "Ga", "P", "Ga", "P", "Ga", "P", "Ga", "P", "Ga", "P", "Ga", "P", "Ga", "P", "Ga", "P", "Ga", "P", "Ga", "P", "Ga", "P", "Ga", "P", "Ga", "P", "Ga", "P", "P", "P", "P", "P", "Ga", "Ga", "Ga", "Ga", "Ga", "P", "Ga", "P", "Ga", "Ga", "P", "P", "P", "Ga", "Ga", "P", "Ga", "Ga", "P", "P", "B", "P", "B", "B", "B", "B", "Ni", "Ni", "Ni", "Ni", "Ni", "Ni", "Ni", "Ni", "B", "B", "B", "B", "B", "B", "Ni", "B", "Ni", "B", "Ni", "Ni", "Ni", "Ni", "Ni", "Ni", "B", "B", "B", "B", "B", "Ni", "Ni", "B", "Ni", "Ni", "B", "B", "Ni", "Ni", "Ni", "Ni", "Ni", "Ni", "Ni", "Ni", "Ni", "Ni", "Ni", "Ni", "B", "B", "B", "B", "B", "B", "B", "B", "B", "B", "B", "B", "B", "B", "B", "B", "Ni", "Ni", "Ni", "Ni", "Ni", "Ni", "Ni", "Ni", "Ni", "Ni", "Ni", "Ni", "Ni", "Ni", "Ni", "Ni", "B", "B", "B", "B", "B", "B", "B", "B"], "cartesian_positions_angstrom": [[6.076, 1.707, -16.479], [7.032, 3.649, -16.494], [5.08, 4.434, -16.474], [4.132, 7.155, -16.464], [4.132, 0.921, -16.485], [2.217, 1.707, -16.464], [3.161, 3.659, -16.477], [6.05, 6.36, -16.472], [3.178, 9.905, -16.455], [5.093, 9.114, -16.465], [1.255, 9.129, -16.46], [2.196, 6.365, -16.46], [0.29, 0.913, -16.465], [0.273, 7.163, -16.44], [1.232, 4.431, -16.445], [7.02, 9.9, -16.436], [5.08, 2.859, -15.091], [7.015, 8.341, -15.068], [1.228, 2.836, -15.038], [3.143, 8.29, -15.023], [6.066, 11.049, -15.012], [0.248, 5.576, -14.998], [4.09, 5.537, -14.986], [2.189, 11.045, -14.979], [6.002, 4.746, -14.982], [5.093, 7.503, -14.968], [1.198, 7.549, -14.945], [4.152, 10.25, -14.944], [7.006, 2.094, -14.946], [3.157, 2.112, -14.942], [2.122, 4.759, -14.91], [0.241, 10.244, -14.906], [4.16, 0.958, -13.637], [2.118, 6.346, -13.62], [6.932, 3.667, -13.598], [5.05, 9.012, -13.592], [1.32, 9.053, -13.583], [3.105, 3.657, -13.578], [6.002, 6.139, -13.574], [0.243, 0.937, -13.561], [6.019, 1.735, -13.526], [4.12, 7.114, -13.472], [2.199, 1.759, -13.452], [3.248, 9.924, -13.438], [0.23, 5.552, -12.949], [4.068, 5.561, -12.789], [7.188, 7.91, -12.529], [2.192, 11.05, -12.227], [0.112, 10.241, -11.984], [4.986, 7.492, -11.675], [5.727, 2.676, -11.644], [2.341, 7.652, -11.635], [3.953, 9.473, -11.587], [1.928, 2.79, -11.541], [0.084, 4.238, -11.541], [3.941, 4.199, -11.447], [5.879, 1.418, -9.664], [5.682, 6.857, -9.679], [2.028, 1.405, -9.641], [0.09, 10.93, -9.7], [3.969, 10.941, -9.687], [1.846, 6.754, -9.537], [7.56, 5.486, -9.533], [3.821, 5.478, -9.438], [5.775, 8.182, -7.759], [5.794, 2.708, -7.678], [1.938, 2.726, -7.66], [1.936, 8.22, -7.708], [7.711, 9.556, -7.773], [3.869, 9.569, -7.749], [7.703, 4.067, -7.671], [3.863, 4.046, -7.612], [-0.006, -0.018, -5.796], [5.794, 6.84, -5.797], [0.005, 5.466, -5.766], [5.782, 1.34, -5.772], [3.853, -0.008, -5.786], [1.935, 6.833, -5.789], [3.87, 5.478, -5.747], [1.918, 1.338, -5.767], [1.927, 2.725, -3.854], [0.0, 9.538, -3.854], [1.927, 8.175, -3.854], [0.0, 4.088, -3.854], [5.781, 2.725, -3.854], [3.854, 9.538, -3.854], [5.781, 8.175, -3.854], [3.854, 4.088, -3.854], [3.854, 5.45, -1.927], [1.927, 1.362, -1.927], [3.854, 0.0, -1.927], [1.927, 6.812, -1.927], [0.0, 5.45, -1.927], [5.781, 1.362, -1.927], [0.0, 0.0, -1.927], [5.781, 6.812, -1.927], [5.781, 8.175, 0.0], [3.854, 4.088, 0.0], [5.781, 2.725, 0.0], [3.854, 9.538, 0.0], [1.927, 8.175, 0.0], [0.0, 4.088, 0.0], [1.927, 2.725, 0.0], [0.0, 9.538, 0.0], [0.0, 0.0, 1.927], [5.781, 6.812, 1.927], [0.0, 5.45, 1.927], [5.781, 1.362, 1.927], [3.854, 0.0, 1.927], [1.927, 6.812, 1.927], [3.854, 5.45, 1.927], [1.927, 1.362, 1.927], [1.927, 2.725, 3.854], [0.0, 9.538, 3.854], [1.927, 8.175, 3.854], [0.0, 4.088, 3.854], [5.781, 2.725, 3.854], [3.854, 9.538, 3.854], [5.781, 8.175, 3.854], [3.854, 4.088, 3.854], [3.858, 5.441, 5.787], [1.922, 1.374, 5.789], [3.843, -0.005, 5.783], [1.932, 6.785, 5.76], [-0.004, 5.458, 5.759], [5.769, 1.366, 5.774], [-0.006, -0.0, 5.78], [5.776, 6.802, 5.784], [7.705, 9.448, 7.663], [3.826, 9.474, 7.687], [7.699, 4.135, 7.705], [3.852, 4.153, 7.779], [5.773, 2.78, 7.661], [1.933, 2.782, 7.689], [1.916, 8.098, 7.697], [5.75, 8.128, 7.732], [0.094, 10.853, 9.512], [5.852, 1.261, 9.441], [3.916, 10.87, 9.561], [1.975, 1.327, 9.531], [7.612, 5.492, 9.644], [3.794, 5.485, 9.793], [1.858, 6.849, 9.718], [5.719, 6.886, 9.772], [7.543, 3.934, 11.433], [5.582, 2.291, 11.46], [1.95, 8.435, 11.48], [3.789, 3.81, 11.536], [1.674, 2.434, 11.545], [5.878, 8.416, 11.593], [7.664, 9.913, 11.676], [3.801, 9.875, 11.706], [7.46, 5.188, 12.867], [3.508, 6.82, 13.047], [4.517, 4.181, 13.3], [5.613, 1.294, 13.345], [7.412, 6.794, 13.378], [1.738, 1.324, 13.375], [7.557, 0.497, 13.415], [3.685, 0.487, 13.422], [0.546, 8.617, 13.442], [6.474, 3.332, 13.498], [5.542, 6.037, 13.529], [4.522, 8.723, 13.556], [2.696, 3.266, 13.576], [1.566, 5.989, 13.585], [7.451, 9.887, 14.806], [6.562, 1.688, 14.801], [1.636, 4.408, 14.812], [3.595, 9.921, 14.833], [5.473, 4.417, 14.831], [2.691, 1.655, 14.831], [4.616, 2.434, 14.878], [0.676, 7.211, 14.9], [3.566, 5.241, 14.885], [4.538, 7.206, 14.903], [1.705, 10.67, 14.894], [5.578, 10.7, 14.894], [0.756, 2.46, 14.921], [2.604, 8.0, 14.975], [7.435, 5.195, 14.98], [6.471, 7.965, 14.988], [6.512, 9.549, 16.342], [2.65, 9.548, 16.35], [0.747, 4.05, 16.344], [5.59, 1.344, 16.35], [4.594, 4.075, 16.349], [2.686, 3.281, 16.346], [6.526, 3.265, 16.349], [1.73, 1.336, 16.362], [4.585, 8.79, 16.371], [0.728, 8.777, 16.376], [3.609, 6.819, 16.379], [7.467, 6.808, 16.394], [7.504, 0.547, 16.373], [3.65, 0.552, 16.377], [1.691, 6.014, 16.393], [5.528, 6.017, 16.398], [5.535, 10.677, 17.861], [6.485, 7.956, 17.862], [1.678, 10.675, 17.868], [4.575, 2.492, 17.839], [7.453, 5.208, 17.841], [2.632, 7.955, 17.859], [0.724, 2.49, 17.843], [3.596, 5.214, 17.851], [3.601, 9.883, 17.86], [4.556, 7.163, 17.866], [7.454, 9.882, 17.861], [2.652, 1.708, 17.856], [5.527, 4.422, 17.848], [0.705, 7.158, 17.874], [6.504, 1.705, 17.851], [1.68, 4.419, 17.846], [2.672, 9.533, 19.353], [3.627, 6.811, 19.353], [6.527, 9.533, 19.356], [1.712, 1.362, 19.346], [4.599, 4.08, 19.341], [7.481, 6.808, 19.36], [5.566, 1.36, 19.341], [0.746, 4.083, 19.345], [0.747, 8.742, 19.362], [1.704, 6.018, 19.352], [4.601, 8.744, 19.358], [7.497, 0.571, 19.347], [2.678, 3.292, 19.347], [5.563, 6.019, 19.348], [3.644, 0.572, 19.348], [6.534, 3.292, 19.342], [5.537, 10.671, 20.84], [6.496, 7.947, 20.86], [1.678, 10.672, 20.842], [4.57, 2.491, 20.836], [7.455, 5.222, 20.856], [2.638, 7.941, 20.857], [0.719, 2.489, 20.842], [3.596, 5.22, 20.841], [3.604, 9.878, 20.841], [4.566, 7.151, 20.844], [7.46, 9.879, 20.852], [2.644, 1.705, 20.837], [5.527, 4.428, 20.832], [0.713, 7.152, 20.857], [6.503, 1.701, 20.83], [1.67, 4.43, 20.845]]}, "structure_relaxed_in_r2scan": {"lattice_angstrom": [[7.707, 0.0, 0.0], [0.0, 10.9, 0.0], [-0.495, -0.358, 38.814]], "species": ["B", "Ni", "B", "B", "Ni", "B", "Ni", "Ni", "B", "Ni", "Ni", "Ni", "Ni", "B", "B", "B", "Ni", "Ni", "Ni", "Ni", "Ni", "Ni", "Ni", "Ni", "B", "B", "B", "B", "B", "B", "B", "B", "Ni", "Ni", "Ni", "Ni", "Ni", "Ni", "Ni", "Ni", "B", "B", "B", "B", "B", "B", "Ga", "Ni", "P", "Ni", "Ga", "Ga", "P", "Ga", "P", "P", "P", "P", "P", "Ga", "Ga", "P", "Ga", "Ga", "Ga", "Ga", "Ga", "Ga", "P", "P", "P", "P", "Ga", "P", "Ga", "P", "Ga", "P", "Ga", "P", "Ga", "P", "Ga", "P", "Ga", "P", "Ga", "P", "Ga", "P", "Ga", "P", "Ga", "P", "Ga", "P", "Ga", "P", "Ga", "P", "Ga", "P", "Ga", "P", "Ga", "P", "Ga", "P", "Ga", "P", "Ga", "P", "Ga", "P", "Ga", "P", "Ga", "P", "Ga", "P", "Ga", "P", "Ga", "P", "Ga", "P", "Ga", "P", "P", "P", "P", "P", "Ga", "Ga", "Ga", "Ga", "Ga", "P", "Ga", "P", "Ga", "Ga", "P", "P", "P", "Ga", "Ga", "P", "Ga", "Ga", "P", "P", "B", "P", "B", "B", "B", "B", "Ni", "Ni", "Ni", "Ni", "Ni", "Ni", "Ni", "Ni", "B", "B", "B", "B", "B", "B", "Ni", "B", "Ni", "B", "Ni", "Ni", "Ni", "Ni", "Ni", "Ni", "B", "B", "B", "B", "B", "Ni", "Ni", "B", "Ni", "Ni", "B", "B", "Ni", "Ni", "Ni", "Ni", "Ni", "Ni", "Ni", "Ni", "Ni", "Ni", "Ni", "Ni", "B", "B", "B", "B", "B", "B", "B", "B", "B", "B", "B", "B", "B", "B", "B", "B", "Ni", "Ni", "Ni", "Ni", "Ni", "Ni", "Ni", "Ni", "Ni", "Ni", "Ni", "Ni", "Ni", "Ni", "Ni", "Ni", "B", "B", "B", "B", "B", "B", "B", "B"], "cartesian_positions_angstrom": [[6.066, 1.706, -16.467], [7.03, 3.653, -16.494], [5.074, 4.428, -16.489], [4.128, 7.16, -16.481], [4.129, 0.934, -16.491], [2.2, 1.707, -16.464], [3.156, 3.651, -16.477], [6.056, 6.362, -16.485], [3.18, 9.898, -16.464], [5.094, 9.099, -16.48], [1.252, 9.109, -16.463], [2.197, 6.377, -16.47], [0.278, 0.913, -16.474], [0.275, 7.164, -16.461], [1.227, 4.428, -16.46], [7.02, 9.891, -16.451], [5.055, 2.852, -15.075], [7.006, 8.315, -15.065], [1.204, 2.818, -15.026], [3.136, 8.278, -15.009], [6.05, 11.007, -15.017], [0.242, 5.593, -15.02], [4.088, 5.552, -15.005], [2.173, 11.022, -15.022], [5.986, 4.749, -14.999], [5.075, 7.491, -14.978], [1.184, 7.526, -14.93], [4.139, 10.24, -14.964], [6.986, 2.082, -14.943], [3.138, 2.111, -14.94], [2.106, 4.75, -14.936], [0.234, 10.229, -14.916], [4.155, 0.944, -13.655], [2.124, 6.321, -13.623], [6.925, 3.708, -13.623], [5.048, 9.0, -13.598], [1.299, 9.049, -13.574], [3.092, 3.708, -13.592], [6.035, 6.176, -13.595], [0.254, 0.905, -13.544], [6.025, 1.719, -13.535], [4.11, 7.084, -13.485], [2.2, 1.763, -13.464], [3.244, 9.918, -13.463], [0.262, 5.482, -12.987], [4.107, 5.518, -12.828], [7.114, 8.009, -12.507], [2.207, 11.047, -12.26], [0.129, 10.263, -11.946], [4.967, 7.496, -11.682], [5.761, 2.653, -11.657], [2.294, 7.702, -11.662], [3.961, 9.47, -11.584], [1.967, 2.77, -11.547], [0.116, 4.216, -11.545], [3.979, 4.188, -11.458], [5.872, 1.415, -9.648], [5.682, 6.864, -9.685], [2.039, 1.402, -9.621], [0.092, 10.955, -9.662], [3.975, 10.927, -9.666], [1.846, 6.769, -9.566], [7.565, 5.488, -9.57], [3.817, 5.47, -9.462], [5.776, 8.18, -7.758], [5.797, 2.721, -7.684], [1.938, 2.732, -7.664], [1.936, 8.215, -7.716], [7.711, 9.552, -7.758], [3.872, 9.562, -7.732], [7.706, 4.083, -7.684], [3.861, 4.059, -7.615], [-0.005, -0.013, -5.796], [5.797, 6.838, -5.796], [0.008, 5.463, -5.773], [5.782, 1.349, -5.773], [3.852, -0.0, -5.785], [1.935, 6.833, -5.789], [3.87, 5.481, -5.751], [1.917, 1.347, -5.766], [1.927, 2.725, -3.854], [0.0, 9.538, -3.854], [1.927, 8.175, -3.854], [0.0, 4.088, -3.854], [5.781, 2.725, -3.854], [3.854, 9.538, -3.854], [5.781, 8.175, -3.854], [3.854, 4.088, -3.854], [3.854, 5.45, -1.927], [1.927, 1.362, -1.927], [3.854, 0.0, -1.927], [1.927, 6.812, -1.927], [0.0, 5.45, -1.927], [5.781, 1.362, -1.927], [0.0, 0.0, -1.927], [5.781, 6.812, -1.927], [5.781, 8.175, 0.0], [3.854, 4.088, 0.0], [5.781, 2.725, 0.0], [3.854, 9.538, 0.0], [1.927, 8.175, 0.0], [0.0, 4.088, 0.0], [1.927, 2.725, 0.0], [0.0, 9.538, 0.0], [0.0, 0.0, 1.927], [5.781, 6.812, 1.927], [0.0, 5.45, 1.927], [5.781, 1.362, 1.927], [3.854, 0.0, 1.927], [1.927, 6.812, 1.927], [3.854, 5.45, 1.927], [1.927, 1.362, 1.927], [1.927, 2.725, 3.854], [0.0, 9.538, 3.854], [1.927, 8.175, 3.854], [0.0, 4.088, 3.854], [5.781, 2.725, 3.854], [3.854, 9.538, 3.854], [5.781, 8.175, 3.854], [3.854, 4.088, 3.854], [3.862, 5.435, 5.795], [1.923, 1.374, 5.786], [3.844, -0.003, 5.785], [1.936, 6.787, 5.762], [0.0, 5.454, 5.764], [5.77, 1.367, 5.774], [-0.004, 0.001, 5.785], [5.779, 6.804, 5.782], [7.714, 9.459, 7.669], [3.833, 9.483, 7.688], [7.706, 4.127, 7.7], [3.858, 4.148, 7.783], [5.779, 2.772, 7.672], [1.942, 2.774, 7.694], [1.922, 8.104, 7.702], [5.758, 8.14, 7.726], [0.115, 10.846, 9.535], [5.877, 1.255, 9.453], [3.939, 10.87, 9.572], [1.995, 1.323, 9.54], [7.608, 5.482, 9.64], [3.798, 5.486, 9.8], [1.854, 6.851, 9.714], [5.723, 6.892, 9.746], [7.561, 3.956, 11.441], [5.599, 2.306, 11.467], [1.953, 8.428, 11.493], [3.82, 3.834, 11.543], [1.689, 2.468, 11.545], [5.893, 8.366, 11.611], [7.653, 9.906, 11.711], [3.814, 9.855, 11.716], [7.473, 5.208, 12.873], [3.52, 6.81, 13.072], [4.523, 4.21, 13.323], [5.613, 1.302, 13.342], [7.413, 6.812, 13.383], [1.746, 1.332, 13.372], [7.581, 0.497, 13.406], [3.71, 0.474, 13.408], [0.601, 8.619, 13.464], [6.475, 3.357, 13.506], [5.556, 6.071, 13.54], [4.545, 8.714, 13.568], [2.694, 3.275, 13.574], [1.574, 6.02, 13.576], [7.454, 9.893, 14.812], [6.53, 1.682, 14.793], [1.617, 4.402, 14.804], [3.6, 9.921, 14.833], [5.471, 4.415, 14.84], [2.679, 1.649, 14.819], [4.589, 2.429, 14.886], [0.665, 7.205, 14.908], [3.556, 5.239, 14.886], [4.539, 7.206, 14.922], [1.711, 10.66, 14.908], [5.578, 10.69, 14.907], [0.733, 2.436, 14.907], [2.609, 7.989, 14.966], [7.432, 5.209, 14.98], [6.471, 7.976, 14.999], [6.522, 9.556, 16.356], [2.66, 9.551, 16.359], [0.743, 4.056, 16.343], [5.596, 1.345, 16.347], [4.592, 4.075, 16.349], [2.68, 3.295, 16.349], [6.532, 3.272, 16.348], [1.738, 1.339, 16.349], [4.591, 8.791, 16.379], [0.74, 8.778, 16.372], [3.606, 6.821, 16.387], [7.467, 6.814, 16.399], [7.508, 0.55, 16.368], [3.655, 0.559, 16.376], [1.69, 6.014, 16.406], [5.526, 6.019, 16.405], [5.522, 10.674, 17.871], [6.474, 7.948, 17.874], [1.665, 10.667, 17.873], [4.558, 2.483, 17.846], [7.438, 5.206, 17.852], [2.617, 7.948, 17.868], [0.71, 2.482, 17.836], [3.582, 5.21, 17.848], [3.593, 9.886, 17.865], [4.554, 7.163, 17.872], [7.447, 9.883, 17.867], [2.644, 1.704, 17.854], [5.517, 4.414, 17.849], [0.703, 7.163, 17.878], [6.497, 1.706, 17.852], [1.666, 4.414, 17.848], [2.671, 9.545, 19.36], [3.63, 6.812, 19.357], [6.525, 9.541, 19.363], [1.712, 1.368, 19.348], [4.601, 4.08, 19.346], [7.483, 6.811, 19.366], [5.568, 1.369, 19.351], [0.748, 4.088, 19.35], [0.753, 8.756, 19.365], [1.713, 6.024, 19.353], [4.606, 8.76, 19.362], [7.5, 0.581, 19.35], [2.678, 3.301, 19.348], [5.569, 6.024, 19.359], [3.646, 0.584, 19.352], [6.543, 3.299, 19.342], [5.52, 10.664, 20.852], [6.482, 7.94, 20.868], [1.66, 10.674, 20.851], [4.55, 2.481, 20.848], [7.441, 5.217, 20.855], [2.625, 7.939, 20.856], [0.707, 2.483, 20.843], [3.583, 5.212, 20.843], [3.589, 9.881, 20.853], [4.56, 7.151, 20.847], [7.45, 9.88, 20.86], [2.633, 1.702, 20.848], [5.517, 4.42, 20.838], [0.714, 7.152, 20.857], [6.494, 1.703, 20.845], [1.662, 4.425, 20.854]]}}, {"contact_face": "(010)", "contact_strains_percent": [6.2, 1.7], "area_angstrom2": 84.0, "formula": "B54Ga56Ni73P58", "electron_barrier_eV": 1.2, "hole_barrier_eV": 1.03, "interface_energy_J_per_m2": 0.88, "rough_electron_barriers_at_the_semiconductors_upper_and_lower_faces_from_the_field_in_its_middle_eV": [1.31, 1.09], "k_mesh": [4, 4, 1], "largest_force_eV_per_angstrom": 0.066, "relaxation_settled": true, "thickest_mixed_layer_angstrom": 1.4, "contact_atoms": 127, "contact_atoms_over_3.6_angstrom_from_the_semiconductors": 76, "structure_from_the_learned_potential": {"lattice_angstrom": [[7.707, 5.45, 0.0], [-7.707, 5.45, 0.0], [0.219, 2.313, 39.946]], "species": ["B", "B", "B", "B", "B", "B", "B", "B", "B", "B", "B", "B", "B", "B", "B", "B", "B", "B", "Ni", "Ni", "Ni", "Ni", "Ni", "Ni", "Ni", "Ni", "Ni", "Ni", "Ni", "Ni", "Ni", "Ni", "Ni", "Ni", "Ni", "Ni", "P", "P", "P", "P", "P", "Ga", "Ga", "Ga", "Ga", "Ni", "P", "Ga", "P", "P", "P", "Ga", "Ga", "Ga", "Ga", "Ga", "Ga", "P", "Ga", "P", "P", "P", "Ga", "P", "Ga", "P", "Ga", "P", "Ga", "P", "Ga", "P", "Ga", "P", "Ga", "P", "Ga", "P", "Ga", "P", "Ga", "P", "Ga", "P", "Ga", "P", "Ga", "P", "Ga", "P", "Ga", "P", "Ga", "P", "Ga", "P", "Ga", "P", "Ga", "P", "Ga", "P", "Ga", "P", "Ga", "P", "Ga", "P", "Ga", "P", "Ga", "P", "Ga", "P", "Ga", "P", "Ga", "P", "P", "P", "P", "P", "Ga", "Ga", "Ga", "Ga", "Ga", "Ga", "Ga", "P", "P", "Ga", "P", "P", "P", "P", "P", "P", "Ga", "Ga", "Ga", "Ga", "Ga", "Ga", "Ga", "Ga", "P", "P", "P", "P", "P", "Ni", "Ni", "Ni", "Ni", "Ni", "Ni", "Ni", "Ni", "Ni", "Ni", "Ni", "Ni", "Ni", "Ni", "Ni", "Ni", "Ni", "Ni", "B", "B", "B", "B", "B", "B", "B", "B", "B", "B", "B", "B", "B", "B", "B", "B", "B", "B", "Ni", "Ni", "Ni", "Ni", "Ni", "Ni", "Ni", "Ni", "Ni", "Ni", "Ni", "Ni", "Ni", "Ni", "Ni", "Ni", "Ni", "Ni", "B", "B", "B", "B", "B", "B", "B", "B", "B", "B", "B", "B", "B", "B", "B", "B", "B", "B", "Ni", "Ni", "Ni", "Ni", "Ni", "Ni", "Ni", "Ni", "Ni", "Ni", "Ni", "Ni", "Ni", "Ni", "Ni", "Ni", "Ni", "Ni"], "cartesian_positions_angstrom": [[-5.495, 7.16, -16.011], [-2.061, 2.303, -16.003], [1.352, 8.377, -15.989], [-2.912, 8.961, -15.994], [0.514, 4.114, -15.989], [-3.764, 4.712, -15.98], [-1.202, 6.541, -15.981], [3.061, 5.949, -15.977], [-0.368, 10.787, -15.978], [-6.795, 6.256, -15.062], [4.349, 6.833, -15.048], [-4.21, 8.08, -15.046], [-2.47, 5.623, -15.042], [-0.768, 3.21, -15.031], [2.644, 9.273, -15.029], [1.81, 5.021, -15.032], [0.065, 7.462, -15.026], [-1.643, 9.878, -15.015], [-4.569, 6.004, -14.535], [3.944, 4.713, -14.533], [1.348, 2.875, -14.538], [-2.086, 7.74, -14.523], [-0.255, 5.367, -14.513], [2.168, 7.183, -14.508], [-2.953, 3.429, -14.497], [-1.22, 1.139, -14.508], [0.446, 9.534, -14.493], [-6.796, 6.147, -13.09], [4.248, 6.743, -13.04], [-2.332, 5.451, -13.018], [-5.054, 3.964, -13.017], [-0.743, 3.371, -13.005], [3.475, 2.754, -12.983], [1.893, 4.936, -12.978], [-0.014, 7.493, -12.97], [-1.669, 9.898, -12.94], [-4.368, 6.098, -12.325], [-2.931, 3.349, -12.202], [0.424, 9.554, -12.113], [-0.139, 5.367, -12.111], [3.956, 4.734, -12.0], [-1.262, 1.28, -11.936], [2.149, 7.268, -11.909], [-2.134, 7.734, -11.835], [1.329, 2.773, -11.806], [-5.816, 5.26, -10.964], [1.733, 1.633, -9.652], [-0.05, 5.614, -9.696], [1.991, 6.802, -9.61], [-2.017, 6.929, -9.608], [5.856, 6.635, -9.619], [3.873, 5.382, -9.653], [-3.957, 5.63, -9.542], [0.063, 10.828, -9.402], [-1.882, 2.729, -7.794], [1.991, 8.165, -7.692], [-1.957, 8.192, -7.644], [-0.018, 4.151, -7.798], [1.899, 2.79, -7.613], [-3.827, 4.098, -7.743], [3.846, 4.087, -7.691], [0.035, 9.442, -7.585], [-3.842, 5.434, -5.778], [1.942, 6.796, -5.778], [-0.01, 0.014, -5.744], [-1.933, 6.797, -5.765], [-0.003, 5.45, -5.793], [-1.921, 1.389, -5.822], [3.869, 5.463, -5.769], [1.926, 1.348, -5.771], [-1.927, 8.175, -3.854], [-3.854, 4.088, -3.854], [1.927, 2.725, -3.854], [0.0, 9.538, -3.854], [1.927, 8.175, -3.854], [0.0, 4.088, -3.854], [-1.927, 2.725, -3.854], [3.854, 4.088, -3.854], [0.0, 0.0, -1.927], [-1.927, 6.812, -1.927], [3.854, 5.45, -1.927], [1.927, 1.362, -1.927], [-3.854, 5.45, -1.927], [1.927, 6.812, -1.927], [0.0, 5.45, -1.927], [-1.927, 1.362, -1.927], [1.927, 2.725, 0.0], [0.0, 9.538, 0.0], [-1.927, 2.725, 0.0], [3.854, 4.088, 0.0], [-1.927, 8.175, 0.0], [-3.854, 4.088, 0.0], [1.927, 8.175, 0.0], [0.0, 4.088, 0.0], [3.854, 5.45, 1.927], [1.927, 1.362, 1.927], [0.0, 5.45, 1.927], [-1.927, 1.362, 1.927], [0.0, 0.0, 1.927], [-1.927, 6.812, 1.927], [-3.854, 5.45, 1.927], [1.927, 6.812, 1.927], [-1.927, 2.725, 3.854], [3.854, 4.088, 3.854], [1.927, 8.175, 3.854], [0.0, 4.088, 3.854], [1.927, 2.725, 3.854], [0.0, 9.538, 3.854], [-1.927, 8.175, 3.854], [-3.854, 4.088, 3.854], [-0.004, 5.453, 5.775], [-1.927, 1.358, 5.79], [-3.863, 5.452, 5.76], [1.922, 6.811, 5.81], [3.851, 5.446, 5.795], [1.93, 1.363, 5.77], [0.005, 0.002, 5.765], [-1.938, 6.81, 5.773], [-3.877, 4.065, 7.662], [-0.009, 9.519, 7.672], [0.014, 4.066, 7.684], [3.848, 4.108, 7.754], [1.937, 2.731, 7.687], [-1.935, 8.181, 7.691], [-1.946, 2.738, 7.709], [1.921, 8.141, 7.774], [-0.086, 10.957, 9.514], [-3.875, 5.476, 9.52], [0.071, 5.418, 9.599], [-1.874, 6.703, 9.536], [-5.812, 6.766, 9.564], [3.863, 5.438, 9.738], [5.72, 6.863, 9.671], [1.925, 6.838, 9.802], [-0.204, 9.707, 11.445], [0.08, 3.983, 11.459], [-3.922, 4.207, 11.466], [3.965, 3.816, 11.493], [-1.796, 7.951, 11.475], [1.974, 2.58, 11.525], [-1.99, 2.857, 11.545], [1.771, 8.462, 11.583], [7.105, 5.346, 13.604], [-4.026, 4.994, 13.675], [0.23, 4.4, 13.745], [4.562, 3.955, 13.782], [-1.565, 6.835, 13.754], [2.02, 1.825, 13.844], [-2.081, 2.643, 13.958], [1.313, 8.594, 14.011], [2.792, 5.984, 14.031], [-0.06, 2.046, 14.78], [-3.582, 7.119, 14.781], [-1.904, 4.799, 14.784], [-6.168, 5.26, 14.792], [0.612, 6.56, 14.797], [5.031, 6.071, 14.802], [-0.888, 8.69, 14.827], [3.406, 8.115, 14.837], [2.356, 3.878, 14.86], [4.615, 3.776, 16.303], [2.805, 6.05, 16.298], [0.25, 4.348, 16.307], [-2.176, 2.588, 16.312], [1.242, 8.584, 16.322], [2.012, 1.845, 16.326], [-4.009, 4.919, 16.324], [7.118, 5.45, 16.327], [-1.483, 6.754, 16.345], [5.017, 5.835, 16.822], [-0.117, 2.184, 16.829], [-3.571, 7.051, 16.829], [0.713, 6.446, 16.827], [-1.858, 4.656, 16.831], [-6.134, 5.224, 16.84], [-0.995, 8.857, 16.842], [3.315, 8.249, 16.84], [2.429, 3.997, 16.847], [-1.41, 1.283, 17.769], [1.143, 3.106, 17.769], [2.024, 7.326, 17.785], [-2.297, 7.972, 17.794], [-0.57, 5.55, 17.789], [-3.127, 3.72, 17.788], [3.727, 4.922, 17.792], [-4.84, 6.124, 17.802], [0.301, 9.756, 17.799], [3.295, 2.802, 18.341], [0.72, 0.979, 18.345], [5.852, 4.614, 18.361], [1.575, 5.227, 18.345], [-0.986, 3.419, 18.343], [4.153, 7.031, 18.32], [-0.125, 7.657, 18.335], [-2.717, 5.836, 18.354], [-5.27, 4.013, 18.357], [-4.848, 6.134, 19.85], [0.293, 9.766, 19.849], [-2.276, 7.951, 19.848], [1.147, 3.106, 19.835], [-1.419, 1.29, 19.834], [3.72, 4.921, 19.842], [-0.565, 5.537, 19.839], [-3.131, 3.707, 19.84], [2.011, 7.345, 19.841], [3.289, 2.8, 20.4], [0.72, 0.986, 20.401], [5.862, 4.617, 20.404], [1.576, 5.227, 20.394], [-0.991, 3.406, 20.389], [4.15, 7.041, 20.393], [-0.135, 7.649, 20.399], [-2.706, 5.833, 20.404], [-5.272, 4.013, 20.404], [2.003, 1.897, 21.349], [7.143, 5.53, 21.348], [4.576, 3.709, 21.348], [0.292, 4.317, 21.335], [-2.274, 2.496, 21.342], [2.865, 6.134, 21.339], [-1.417, 6.739, 21.35], [-3.987, 4.92, 21.349], [1.152, 8.554, 21.35], [2.432, 4.013, 21.893], [-0.136, 2.198, 21.901], [5.008, 5.831, 21.901], [0.722, 6.439, 21.9], [-1.847, 4.614, 21.896], [3.294, 8.253, 21.906], [-0.988, 8.854, 21.91], [-3.558, 7.042, 21.908], [-6.129, 5.227, 21.909], [2.005, 1.896, 23.417], [7.146, 5.535, 23.403], [4.577, 3.713, 23.39], [0.28, 4.319, 23.381], [-2.267, 2.494, 23.4], [2.86, 6.134, 23.39], [-1.413, 6.724, 23.417], [-3.987, 4.922, 23.401], [1.154, 8.556, 23.401]]}, "structure_relaxed_in_r2scan": {"lattice_angstrom": [[7.707, 5.45, 0.0], [-7.707, 5.45, 0.0], [0.216, 2.311, 39.968]], "species": ["B", "B", "B", "B", "B", "B", "B", "B", "B", "B", "B", "B", "B", "B", "B", "B", "B", "B", "Ni", "Ni", "Ni", "Ni", "Ni", "Ni", "Ni", "Ni", "Ni", "Ni", "Ni", "Ni", "Ni", "Ni", "Ni", "Ni", "Ni", "Ni", "P", "P", "P", "P", "P", "Ga", "Ga", "Ga", "Ga", "Ni", "P", "Ga", "P", "P", "P", "Ga", "Ga", "Ga", "Ga", "Ga", "Ga", "P", "Ga", "P", "P", "P", "Ga", "P", "Ga", "P", "Ga", "P", "Ga", "P", "Ga", "P", "Ga", "P", "Ga", "P", "Ga", "P", "Ga", "P", "Ga", "P", "Ga", "P", "Ga", "P", "Ga", "P", "Ga", "P", "Ga", "P", "Ga", "P", "Ga", "P", "Ga", "P", "Ga", "P", "Ga", "P", "Ga", "P", "Ga", "P", "Ga", "P", "Ga", "P", "Ga", "P", "Ga", "P", "Ga", "P", "Ga", "P", "P", "P", "P", "P", "Ga", "Ga", "Ga", "Ga", "Ga", "Ga", "Ga", "P", "P", "Ga", "P", "P", "P", "P", "P", "P", "Ga", "Ga", "Ga", "Ga", "Ga", "Ga", "Ga", "Ga", "P", "P", "P", "P", "P", "Ni", "Ni", "Ni", "Ni", "Ni", "Ni", "Ni", "Ni", "Ni", "Ni", "Ni", "Ni", "Ni", "Ni", "Ni", "Ni", "Ni", "Ni", "B", "B", "B", "B", "B", "B", "B", "B", "B", "B", "B", "B", "B", "B", "B", "B", "B", "B", "Ni", "Ni", "Ni", "Ni", "Ni", "Ni", "Ni", "Ni", "Ni", "Ni", "Ni", "Ni", "Ni", "Ni", "Ni", "Ni", "Ni", "Ni", "B", "B", "B", "B", "B", "B", "B", "B", "B", "B", "B", "B", "B", "B", "B", "B", "B", "B", "Ni", "Ni", "Ni", "Ni", "Ni", "Ni", "Ni", "Ni", "Ni", "Ni", "Ni", "Ni", "Ni", "Ni", "Ni", "Ni", "Ni", "Ni"], "cartesian_positions_angstrom": [[-5.492, 7.159, -16.009], [-2.064, 2.301, -16.005], [1.348, 8.379, -15.974], [-2.907, 8.962, -15.988], [0.52, 4.125, -15.995], [-3.768, 4.719, -15.969], [-1.193, 6.538, -15.966], [3.056, 5.953, -15.979], [-0.361, 10.789, -15.973], [-6.792, 6.259, -15.065], [4.348, 6.829, -15.066], [-4.21, 8.087, -15.069], [-2.46, 5.623, -15.037], [-0.766, 3.214, -15.047], [2.635, 9.278, -15.025], [1.81, 5.024, -15.032], [0.071, 7.45, -15.034], [-1.649, 9.883, -15.019], [-4.571, 6.015, -14.526], [3.934, 4.721, -14.544], [1.34, 2.889, -14.556], [-2.083, 7.742, -14.528], [-0.275, 5.339, -14.509], [2.197, 7.191, -14.522], [-2.958, 3.428, -14.486], [-1.208, 1.143, -14.526], [0.437, 9.54, -14.477], [-6.791, 6.173, -13.078], [4.278, 6.73, -13.05], [-2.368, 5.461, -13.013], [-5.054, 3.962, -13.005], [-0.789, 3.348, -13.036], [3.45, 2.765, -13.021], [1.905, 4.955, -12.991], [0.008, 7.445, -12.991], [-1.692, 9.921, -12.958], [-4.412, 6.121, -12.319], [-2.949, 3.332, -12.178], [0.39, 9.527, -12.127], [-0.133, 5.314, -12.086], [3.958, 4.721, -11.98], [-1.261, 1.28, -11.931], [2.164, 7.264, -11.922], [-2.141, 7.749, -11.888], [1.314, 2.812, -11.845], [-5.866, 5.234, -10.958], [1.748, 1.67, -9.692], [-0.054, 5.614, -9.696], [1.997, 6.791, -9.619], [-2.015, 6.96, -9.634], [5.861, 6.629, -9.619], [3.878, 5.357, -9.646], [-3.95, 5.652, -9.565], [0.086, 10.863, -9.355], [-1.885, 2.731, -7.812], [1.993, 8.152, -7.707], [-1.962, 8.2, -7.653], [-0.014, 4.147, -7.796], [1.897, 2.769, -7.618], [-3.833, 4.105, -7.764], [3.837, 4.084, -7.675], [0.041, 9.438, -7.569], [-3.842, 5.434, -5.79], [1.942, 6.801, -5.775], [-0.016, 0.016, -5.743], [-1.928, 6.799, -5.769], [0.0, 5.447, -5.802], [-1.926, 1.399, -5.821], [3.868, 5.466, -5.77], [1.924, 1.346, -5.764], [-1.927, 8.175, -3.854], [-3.854, 4.088, -3.854], [1.927, 2.725, -3.854], [0.0, 9.538, -3.854], [1.927, 8.175, -3.854], [0.0, 4.088, -3.854], [-1.927, 2.725, -3.854], [3.854, 4.088, -3.854], [0.0, 0.0, -1.927], [-1.927, 6.812, -1.927], [3.854, 5.45, -1.927], [1.927, 1.362, -1.927], [-3.854, 5.45, -1.927], [1.927, 6.812, -1.927], [0.0, 5.45, -1.927], [-1.927, 1.362, -1.927], [1.927, 2.725, 0.0], [0.0, 9.538, 0.0], [-1.927, 2.725, 0.0], [3.854, 4.088, 0.0], [-1.927, 8.175, 0.0], [-3.854, 4.088, 0.0], [1.927, 8.175, 0.0], [0.0, 4.088, 0.0], [3.854, 5.45, 1.927], [1.927, 1.362, 1.927], [0.0, 5.45, 1.927], [-1.927, 1.362, 1.927], [0.0, 0.0, 1.927], [-1.927, 6.812, 1.927], [-3.854, 5.45, 1.927], [1.927, 6.812, 1.927], [-1.927, 2.725, 3.854], [3.854, 4.088, 3.854], [1.927, 8.175, 3.854], [0.0, 4.088, 3.854], [1.927, 2.725, 3.854], [0.0, 9.538, 3.854], [-1.927, 8.175, 3.854], [-3.854, 4.088, 3.854], [-0.005, 5.453, 5.781], [-1.925, 1.36, 5.787], [-3.864, 5.45, 5.763], [1.922, 6.812, 5.807], [3.851, 5.447, 5.798], [1.931, 1.364, 5.765], [0.005, 0.002, 5.765], [-1.94, 6.81, 5.768], [-3.875, 4.07, 7.666], [-0.011, 9.525, 7.667], [0.016, 4.07, 7.686], [3.848, 4.113, 7.751], [1.938, 2.735, 7.68], [-1.936, 8.183, 7.687], [-1.945, 2.742, 7.707], [1.919, 8.148, 7.775], [-0.085, 10.962, 9.509], [-3.87, 5.478, 9.529], [0.077, 5.415, 9.614], [-1.867, 6.7, 9.516], [-5.81, 6.765, 9.544], [3.865, 5.44, 9.748], [5.721, 6.872, 9.665], [1.925, 6.851, 9.804], [-0.215, 9.734, 11.45], [0.09, 3.989, 11.482], [-3.918, 4.236, 11.492], [3.969, 3.804, 11.474], [-1.784, 7.939, 11.461], [1.977, 2.565, 11.508], [-1.989, 2.87, 11.547], [1.772, 8.496, 11.58], [7.091, 5.356, 13.624], [-4.035, 5.029, 13.712], [0.254, 4.406, 13.774], [4.553, 3.955, 13.758], [-1.583, 6.831, 13.712], [2.054, 1.795, 13.805], [-2.04, 2.595, 13.95], [1.289, 8.636, 13.995], [2.74, 5.931, 14.079], [-0.016, 2.065, 14.783], [-3.567, 7.145, 14.795], [-1.891, 4.788, 14.789], [-6.189, 5.276, 14.818], [0.618, 6.593, 14.788], [4.982, 6.035, 14.826], [-0.913, 8.693, 14.824], [3.375, 8.097, 14.805], [2.392, 3.839, 14.877], [4.62, 3.772, 16.326], [2.809, 6.055, 16.318], [0.279, 4.356, 16.311], [-2.193, 2.564, 16.287], [1.212, 8.604, 16.311], [2.023, 1.834, 16.334], [-4.007, 4.92, 16.326], [7.114, 5.475, 16.338], [-1.477, 6.756, 16.343], [5.022, 5.84, 16.838], [-0.112, 2.181, 16.823], [-3.565, 7.05, 16.829], [0.7, 6.454, 16.819], [-1.854, 4.651, 16.826], [-6.134, 5.228, 16.856], [-0.998, 8.86, 16.847], [3.32, 8.251, 16.821], [2.431, 3.989, 16.874], [-1.407, 1.295, 17.767], [1.137, 3.104, 17.756], [2.016, 7.343, 17.771], [-2.29, 7.969, 17.791], [-0.575, 5.544, 17.769], [-3.121, 3.716, 17.766], [3.728, 4.916, 17.797], [-4.834, 6.117, 17.799], [0.297, 9.766, 17.794], [3.295, 2.787, 18.369], [0.724, 0.988, 18.369], [5.86, 4.62, 18.377], [1.576, 5.248, 18.357], [-0.991, 3.404, 18.347], [4.147, 7.037, 18.342], [-0.128, 7.657, 18.355], [-2.712, 5.845, 18.366], [-5.264, 4.002, 18.363], [-4.844, 6.13, 19.846], [0.3, 9.77, 19.845], [-2.273, 7.948, 19.844], [1.148, 3.11, 19.827], [-1.416, 1.295, 19.831], [3.716, 4.92, 19.841], [-0.568, 5.533, 19.828], [-3.123, 3.709, 19.828], [2.005, 7.344, 19.83], [3.292, 2.797, 20.422], [0.724, 0.991, 20.418], [5.865, 4.615, 20.424], [1.578, 5.23, 20.409], [-0.99, 3.405, 20.406], [4.154, 7.042, 20.412], [-0.133, 7.653, 20.415], [-2.705, 5.833, 20.415], [-5.273, 4.017, 20.419], [2.005, 1.9, 21.351], [7.144, 5.532, 21.352], [4.577, 3.708, 21.352], [0.292, 4.319, 21.333], [-2.275, 2.497, 21.343], [2.867, 6.14, 21.34], [-1.415, 6.738, 21.349], [-3.986, 4.919, 21.349], [1.154, 8.555, 21.35], [2.436, 4.018, 21.918], [-0.135, 2.195, 21.926], [5.01, 5.825, 21.928], [0.726, 6.445, 21.917], [-1.853, 4.616, 21.916], [3.293, 8.257, 21.924], [-0.989, 8.851, 21.937], [-3.555, 7.039, 21.935], [-6.138, 5.228, 21.936], [2.004, 1.896, 23.416], [7.152, 5.546, 23.416], [4.576, 3.694, 23.405], [0.281, 4.323, 23.38], [-2.268, 2.489, 23.396], [2.862, 6.143, 23.386], [-1.417, 6.722, 23.414], [-3.981, 4.938, 23.406], [1.156, 8.55, 23.403]]}}, {"contact_face": "(001)", "contact_strains_percent": [5.5, -6.6], "area_angstrom2": 42.0, "formula": "B34Ga28Ni41P31", "electron_barrier_eV": 1.25, "hole_barrier_eV": 0.99, "interface_energy_J_per_m2": 1.03, "rough_electron_barriers_at_the_semiconductors_upper_and_lower_faces_from_the_field_in_its_middle_eV": [1.47, 1.02], "k_mesh": [6, 4, 1], "largest_force_eV_per_angstrom": 0.049, "relaxation_settled": true, "thickest_mixed_layer_angstrom": 1.2, "contact_atoms": 75, "contact_atoms_over_3.6_angstrom_from_the_semiconductors": 49, "structure_from_the_learned_potential": {"lattice_angstrom": [[0.0, 5.45, 0.0], [-7.707, 0.0, 0.0], [3.105, -2.406, 42.756]], "species": ["B", "Ni", "B", "B", "Ni", "B", "Ni", "Ni", "Ni", "Ni", "Ni", "B", "B", "B", "B", "Ni", "Ni", "Ni", "Ni", "Ni", "B", "P", "Ni", "Ga", "P", "P", "Ga", "P", "P", "Ga", "Ga", "Ga", "Ga", "P", "P", "Ga", "P", "Ga", "P", "Ga", "P", "Ga", "P", "Ga", "P", "Ga", "P", "Ga", "P", "Ga", "P", "Ga", "P", "Ga", "P", "Ga", "P", "Ga", "P", "Ga", "P", "Ga", "P", "P", "P", "Ga", "Ga", "Ga", "Ga", "P", "P", "P", "P", "Ga", "Ga", "Ga", "Ga", "P", "P", "P", "Ni", "P", "Ni", "B", "Ni", "Ni", "B", "B", "Ni", "B", "B", "Ni", "Ni", "Ni", "B", "B", "Ni", "Ni", "Ni", "B", "B", "Ni", "B", "B", "B", "B", "Ni", "Ni", "Ni", "Ni", "Ni", "Ni", "Ni", "Ni", "B", "B", "B", "B", "B", "B", "B", "B", "Ni", "Ni", "Ni", "Ni", "Ni", "Ni", "Ni", "Ni", "B", "B", "B", "B"], "cartesian_positions_angstrom": [[-0.858, 0.926, -16.387], [-3.092, 0.922, -16.399], [-0.864, 3.649, -16.38], [-4.731, 5.026, -16.38], [-6.914, 2.283, -16.394], [-4.738, 2.264, -16.368], [-6.93, 5.015, -16.378], [-3.089, 3.647, -16.369], [-1.45, 4.996, -14.963], [-1.468, 2.303, -14.962], [-5.338, 3.634, -14.94], [-7.508, 0.952, -14.884], [-3.698, 4.998, -14.876], [-7.545, 3.619, -14.871], [-3.71, 2.268, -14.87], [-5.318, 0.93, -14.864], [-3.13, 0.936, -13.527], [-3.209, 3.583, -13.512], [-6.94, 4.949, -13.51], [-7.046, 2.307, -13.462], [-4.736, 4.977, -13.391], [-0.957, 0.836, -13.116], [-5.316, 0.638, -11.921], [-1.911, 2.661, -11.706], [-0.022, 4.104, -11.58], [-4.03, 4.27, -11.564], [-5.821, 2.838, -11.37], [-1.902, 1.457, -9.648], [-5.778, 1.271, -9.604], [-0.043, 5.446, -9.618], [-3.759, 5.526, -9.568], [-5.777, 2.748, -7.709], [-1.916, 2.73, -7.674], [-3.835, 4.082, -7.707], [-0.007, 4.09, -7.694], [-3.855, -0.001, -5.772], [-5.775, 1.368, -5.791], [0.009, 0.005, -5.767], [-1.924, 1.352, -5.776], [-1.927, 2.725, -3.854], [-3.854, 4.088, -3.854], [-5.781, 2.725, -3.854], [0.0, 4.088, -3.854], [0.0, 0.0, -1.927], [-1.927, 1.362, -1.927], [-3.854, 0.0, -1.927], [-5.781, 1.362, -1.927], [-5.781, 2.725, 0.0], [0.0, 4.088, 0.0], [-1.927, 2.725, 0.0], [-3.854, 4.088, 0.0], [-3.854, 0.0, 1.927], [-5.781, 1.362, 1.927], [0.0, 0.0, 1.927], [-1.927, 1.362, 1.927], [-1.927, 2.725, 3.854], [-3.854, 4.088, 3.854], [-5.781, 2.725, 3.854], [0.0, 4.088, 3.854], [0.001, 0.007, 5.768], [-1.93, 1.364, 5.78], [-3.856, 0.0, 5.784], [-5.78, 1.367, 5.788], [-7.71, 4.085, 7.671], [-3.856, 4.09, 7.71], [-1.933, 2.725, 7.715], [-5.779, 2.726, 7.732], [-7.706, 5.458, 9.577], [-3.859, 5.446, 9.645], [-1.936, 1.367, 9.646], [-5.776, 1.365, 9.67], [-7.694, 4.05, 11.442], [-3.87, 4.095, 11.586], [-1.94, 2.738, 11.6], [-5.774, 2.703, 11.652], [-7.694, 5.535, 13.226], [-3.89, 5.527, 13.462], [-1.912, 1.377, 13.522], [-5.809, 1.448, 13.707], [-0.144, 3.978, 15.027], [-1.094, 2.019, 15.493], [-4.24, 4.136, 15.511], [-5.975, 2.695, 15.718], [-0.642, 5.539, 16.078], [-6.161, 5.354, 16.097], [-2.148, 4.212, 16.27], [-2.1, 0.837, 16.784], [-5.531, 1.367, 17.303], [-3.808, 2.556, 17.299], [-5.493, 3.898, 17.339], [-1.659, 2.556, 17.367], [-3.922, 5.452, 17.398], [-7.688, 3.931, 17.502], [-7.65, 1.257, 17.572], [-4.426, 3.949, 18.818], [-4.466, 1.294, 18.844], [-6.06, 5.322, 18.881], [-2.231, 1.213, 18.877], [-2.236, 3.961, 18.89], [-0.568, 5.288, 18.895], [-0.622, 2.63, 18.908], [-6.084, 2.622, 18.954], [-1.635, 2.612, 20.382], [-1.628, 5.313, 20.355], [-5.455, 3.985, 20.378], [-5.463, 1.236, 20.374], [-3.834, 2.61, 20.369], [-3.831, 5.33, 20.33], [-7.675, 3.97, 20.424], [-7.686, 1.235, 20.381], [-6.086, 2.603, 21.878], [-6.092, 5.336, 21.885], [-2.247, 3.972, 21.876], [-2.249, 1.235, 21.847], [-0.606, 2.594, 21.883], [-0.604, 5.336, 21.878], [-4.448, 3.983, 21.871], [-4.448, 1.231, 21.868], [-1.62, 2.592, 23.371], [-1.617, 5.339, 23.374], [-5.468, 3.968, 23.375], [-5.467, 1.244, 23.376], [-3.825, 2.602, 23.359], [-3.822, 5.335, 23.377], [-7.68, 3.965, 23.379], [-7.677, 1.243, 23.384], [-6.092, 2.606, 24.878], [-6.094, 5.331, 24.881], [-2.239, 3.961, 24.858], [-2.241, 1.247, 24.884], [-0.6, 2.599, 24.873], [-0.604, 5.331, 24.878], [-4.447, 3.962, 24.868], [-4.448, 1.249, 24.874]]}, "structure_relaxed_in_r2scan": {"lattice_angstrom": [[0.0, 5.45, 0.0], [-7.707, 0.0, 0.0], [3.114, -2.41, 42.779]], "species": ["B", "Ni", "B", "B", "Ni", "B", "Ni", "Ni", "Ni", "Ni", "Ni", "B", "B", "B", "B", "Ni", "Ni", "Ni", "Ni", "Ni", "B", "P", "Ni", "Ga", "P", "P", "Ga", "P", "P", "Ga", "Ga", "Ga", "Ga", "P", "P", "Ga", "P", "Ga", "P", "Ga", "P", "Ga", "P", "Ga", "P", "Ga", "P", "Ga", "P", "Ga", "P", "Ga", "P", "Ga", "P", "Ga", "P", "Ga", "P", "Ga", "P", "Ga", "P", "P", "P", "Ga", "Ga", "Ga", "Ga", "P", "P", "P", "P", "Ga", "Ga", "Ga", "Ga", "P", "P", "P", "Ni", "P", "Ni", "B", "Ni", "Ni", "B", "B", "Ni", "B", "B", "Ni", "Ni", "Ni", "B", "B", "Ni", "Ni", "Ni", "B", "B", "Ni", "B", "B", "B", "B", "Ni", "Ni", "Ni", "Ni", "Ni", "Ni", "Ni", "Ni", "B", "B", "B", "B", "B", "B", "B", "B", "Ni", "Ni", "Ni", "Ni", "Ni", "Ni", "Ni", "Ni", "B", "B", "B", "B"], "cartesian_positions_angstrom": [[-0.887, 0.946, -16.395], [-3.099, 0.942, -16.402], [-0.89, 3.66, -16.398], [-4.747, 5.038, -16.387], [-6.923, 2.305, -16.396], [-4.758, 2.281, -16.388], [-6.951, 5.029, -16.369], [-3.091, 3.656, -16.39], [-1.47, 5.006, -14.954], [-1.479, 2.329, -14.942], [-5.344, 3.644, -14.946], [-7.538, 0.98, -14.884], [-3.708, 5.003, -14.878], [-7.555, 3.633, -14.88], [-3.734, 2.294, -14.881], [-5.338, 0.948, -14.87], [-3.152, 0.976, -13.539], [-3.232, 3.588, -13.497], [-6.961, 4.978, -13.525], [-7.058, 2.329, -13.447], [-4.748, 4.982, -13.411], [-0.988, 0.861, -13.132], [-5.327, 0.67, -11.969], [-1.919, 2.687, -11.719], [0.005, 4.073, -11.595], [-4.06, 4.301, -11.563], [-5.803, 2.826, -11.349], [-1.885, 1.448, -9.661], [-5.738, 1.222, -9.607], [-0.02, 5.433, -9.646], [-3.718, 5.479, -9.553], [-5.767, 2.736, -7.736], [-1.896, 2.711, -7.678], [-3.815, 4.06, -7.688], [0.004, 4.083, -7.71], [-3.85, -0.004, -5.775], [-5.77, 1.368, -5.799], [0.019, -0.004, -5.778], [-1.914, 1.343, -5.772], [-1.927, 2.725, -3.854], [-3.854, 4.088, -3.854], [-5.781, 2.725, -3.854], [0.0, 4.088, -3.854], [0.0, 0.0, -1.927], [-1.927, 1.362, -1.927], [-3.854, 0.0, -1.927], [-5.781, 1.362, -1.927], [-5.781, 2.725, 0.0], [0.0, 4.088, 0.0], [-1.927, 2.725, 0.0], [-3.854, 4.088, 0.0], [-3.854, 0.0, 1.927], [-5.781, 1.362, 1.927], [0.0, 0.0, 1.927], [-1.927, 1.362, 1.927], [-1.927, 2.725, 3.854], [-3.854, 4.088, 3.854], [-5.781, 2.725, 3.854], [0.0, 4.088, 3.854], [0.001, 0.005, 5.772], [-1.929, 1.361, 5.781], [-3.856, -0.002, 5.788], [-5.779, 1.365, 5.791], [-7.708, 4.076, 7.674], [-3.852, 4.08, 7.712], [-1.93, 2.714, 7.722], [-5.776, 2.72, 7.738], [-7.7, 5.448, 9.579], [-3.852, 5.435, 9.645], [-1.93, 1.355, 9.656], [-5.768, 1.351, 9.675], [-7.679, 4.024, 11.439], [-3.857, 4.085, 11.591], [-1.934, 2.718, 11.611], [-5.756, 2.685, 11.657], [-7.689, 5.516, 13.211], [-3.877, 5.503, 13.48], [-1.897, 1.356, 13.53], [-5.797, 1.418, 13.716], [-0.15, 3.98, 15.035], [-1.074, 2.026, 15.49], [-4.24, 4.107, 15.518], [-5.968, 2.676, 15.723], [-0.636, 5.549, 16.068], [-6.151, 5.362, 16.066], [-2.167, 4.23, 16.276], [-2.077, 0.83, 16.794], [-5.533, 1.354, 17.316], [-3.816, 2.565, 17.32], [-5.478, 3.933, 17.328], [-1.668, 2.567, 17.363], [-3.93, 5.463, 17.383], [-7.687, 3.937, 17.471], [-7.682, 1.25, 17.575], [-4.423, 3.976, 18.837], [-4.451, 1.291, 18.87], [-6.045, 5.338, 18.879], [-2.264, 1.229, 18.876], [-2.25, 3.977, 18.876], [-0.573, 5.29, 18.885], [-0.621, 2.649, 18.9], [-6.064, 2.629, 18.904], [-1.642, 2.628, 20.375], [-1.63, 5.323, 20.359], [-5.456, 3.987, 20.379], [-5.465, 1.259, 20.375], [-3.817, 2.618, 20.396], [-3.815, 5.339, 20.371], [-7.665, 3.98, 20.399], [-7.672, 1.247, 20.355], [-6.089, 2.614, 21.887], [-6.094, 5.347, 21.891], [-2.241, 3.98, 21.919], [-2.245, 1.249, 21.888], [-0.602, 2.601, 21.861], [-0.605, 5.351, 21.862], [-4.449, 3.988, 21.876], [-4.45, 1.245, 21.877], [-1.626, 2.601, 23.386], [-1.62, 5.351, 23.389], [-5.474, 3.984, 23.386], [-5.479, 1.248, 23.386], [-3.842, 2.61, 23.375], [-3.835, 5.345, 23.381], [-7.705, 3.975, 23.354], [-7.694, 1.256, 23.367], [-6.111, 2.62, 24.865], [-6.116, 5.336, 24.871], [-2.25, 3.964, 24.866], [-2.26, 1.262, 24.893], [-0.597, 2.612, 24.889], [-0.609, 5.337, 24.892], [-4.451, 3.975, 24.888], [-4.459, 1.258, 24.893]]}}], "notes_on_the_results": {"notes": ["in cell 4 the two interfaces together are rich in the semiconductor's anions, as the search could choose among a face's endings and add atoms; a real contact with fewer to draw on could have another barrier", "the search could add or remove atoms at the chemical potentials given, as if from a reservoir, and the interface energy includes what that gained; had the two crystals been their only source, with pure elements left over, the same cells would give 1.58 J/m², or less if those elements reacted in turn"]}, "run_times": ["structure search with the learned potential PET-MAD, 8 runs (134 to 322 atoms): 628 to 1,837 s each on 16 vCPUs (AMD EPYC).", "r²SCAN relaxation in our DFT code (322 atoms): 442 s on 60 vCPUs (AMD EPYC).", "r²SCAN single point in our DFT code (322 atoms): 1,324 s on 60 vCPUs (AMD EPYC).", "r²SCAN relaxation in our DFT code, 3 runs (134 to 246 atoms): 166 to 717 s each on 16 vCPUs (AMD EPYC, Intel Xeon).", "r²SCAN single point in our DFT code, 2 runs (241 to 246 atoms): 242 to 251 s each on 60 vCPUs (AMD EPYC).", "r²SCAN single point in our DFT code (134 atoms): 201 s on 16 vCPUs (AMD EPYC)."]}